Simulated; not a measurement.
{"series": "N replaced by O, on bare VN(100)", "what_changes": "the coverage", "about": "These values are gathered from the members' own records, and the series may have further members that aren't given here. A pair of members is compared in the methods that have both. The methods disagree on it if two put it in opposite orders, each by more than any stated margin, and it's otherwise too close to tell if one is within that margin. Signs are counted likewise. A percentage is null where the mean size is within the margin. Agreement between methods doesn't show that they're right.", "quantities": [{"quantity": "the mean energy of N(surface) + H₂O(g) + 1/2 H₂(g) → O(surface) + NH₃(g), in eV", "methods_and_checks": ["r²SCAN+rVV10, on the lowest structures that a search on learned potentials and DFT's relaxations found. A mean or a change counts from the starting surface. RPBE and rev-vdW-DF2 are single points on the r²SCAN+rVV10 structures and lattice, and of those only rev-vdW-DF2 has dispersion. The cell keeps the untreated lattice, so a modified layer can be strained. Energies have no zero-point, thermal or spin–orbit terms, and none is a barrier. These values haven't been checked against measurements."], "members": [{"member": "1.5 per nm², or 1/8 for each (1×1) cell of the unreconstructed face", "note": "The added atoms lie on the surface, and break none of its back bonds. Its own record lists a doubt.", "r²SCAN+rVV10": -0.89, "RPBE": -0.66, "rev-vdW-DF2": -0.67}, {"member": "3.0 per nm², or 1/4 for each (1×1) cell of the unreconstructed face", "note": "The added atoms lie on the surface, and break none of its back bonds. Its own record lists a doubt.", "r²SCAN+rVV10": -0.83, "RPBE": -0.5, "rev-vdW-DF2": -0.51}, {"member": "6.0 per nm², or 1/2 for each (1×1) cell of the unreconstructed face", "note": "The added atoms lie on the surface, and break none of its back bonds. Its own record lists a doubt.", "r²SCAN+rVV10": -0.65, "RPBE": -0.28, "rev-vdW-DF2": -0.3}, {"member": "9.0 per nm², or 3/4 for each (1×1) cell of the unreconstructed face", "note": "The added atoms lie on the surface, and break none of its back bonds. Its own record lists a doubt.", "r²SCAN+rVV10": -0.54, "RPBE": 0.03, "rev-vdW-DF2": 0.07}, {"member": "11.9 per nm², or 1 for each (1×1) cell of the unreconstructed face", "note": "The added atoms lie on the surface, and break none of its back bonds. Its own record lists a doubt.", "r²SCAN+rVV10": -0.48, "RPBE": -0.11, "rev-vdW-DF2": -0.04}], "agreement": {"margin": 0.03, "all methods": {"on_each_member's_sign": {"agree": 4, "disagree": 1}, "on_each_pair's_order": {"agree": 9, "disagree": 1}}, "RPBE against r²SCAN+rVV10": {"on_each_member's_sign": {"agree": 4, "disagree": 0, "too_close_to_tell": 1}, "on_each_pair's_order": {"agree": 9, "disagree": 1}, "mean_difference": 0.374, "mean_absolute_difference_as_percent_of_the_mean_size": 55.2, "mean_absolute_difference_in_changes_between_members_as_percent_of_their_mean_size": 64.9}, "rev-vdW-DF2 against r²SCAN+rVV10": {"on_each_member's_sign": {"agree": 4, "disagree": 1}, "on_each_pair's_order": {"agree": 9, "disagree": 1}, "mean_difference": 0.388, "mean_absolute_difference_as_percent_of_the_mean_size": 57.2, "mean_absolute_difference_in_changes_between_members_as_percent_of_their_mean_size": 81.1}}}, {"quantity": "the change of the work function, in eV", "methods_and_checks": ["r²SCAN+rVV10, on the lowest structures that a search on learned potentials and DFT's relaxations found. A mean or a change counts from the starting surface. RPBE and rev-vdW-DF2 are single points on the r²SCAN+rVV10 structures and lattice, and of those only rev-vdW-DF2 has dispersion. The cell keeps the untreated lattice, so a modified layer can be strained. Energies have no zero-point, thermal or spin–orbit terms, and none is a barrier. These values haven't been checked against measurements."], "members": [{"member": "1.5 per nm², or 1/8 for each (1×1) cell of the unreconstructed face", "note": "Its own record lists a doubt.", "r²SCAN+rVV10": -0.13, "RPBE": -0.11, "rev-vdW-DF2": -0.1}, {"member": "3.0 per nm², or 1/4 for each (1×1) cell of the unreconstructed face", "note": "Its own record lists a doubt.", "r²SCAN+rVV10": -0.25, "RPBE": -0.23, "rev-vdW-DF2": -0.21}, {"member": "6.0 per nm², or 1/2 for each (1×1) cell of the unreconstructed face", "note": "Its own record lists a doubt.", "r²SCAN+rVV10": -0.48, "RPBE": -0.4, "rev-vdW-DF2": -0.37}, {"member": "9.0 per nm², or 3/4 for each (1×1) cell of the unreconstructed face", "note": "Its own record lists a doubt.", "r²SCAN+rVV10": -0.89, "RPBE": -0.72, "rev-vdW-DF2": -0.65}, {"member": "11.9 per nm², or 1 for each (1×1) cell of the unreconstructed face", "note": "Its own record lists a doubt.", "r²SCAN+rVV10": -0.57, "RPBE": -0.58, "rev-vdW-DF2": -0.51}], "agreement": {"margin": 0.03, "all methods": {"on_each_member's_sign": {"agree": 5, "disagree": 0}, "on_each_pair's_order": {"agree": 10, "disagree": 0}}, "RPBE against r²SCAN+rVV10": {"on_each_member's_sign": {"agree": 5, "disagree": 0}, "on_each_pair's_order": {"agree": 10, "disagree": 0}, "mean_difference": 0.056, "mean_absolute_difference_as_percent_of_the_mean_size": 12.9, "mean_absolute_difference_in_changes_between_members_as_percent_of_their_mean_size": 22.8}, "rev-vdW-DF2 against r²SCAN+rVV10": {"on_each_member's_sign": {"agree": 5, "disagree": 0}, "on_each_pair's_order": {"agree": 10, "disagree": 0}, "mean_difference": 0.096, "mean_absolute_difference_as_percent_of_the_mean_size": 20.7, "mean_absolute_difference_in_changes_between_members_as_percent_of_their_mean_size": 26.6}}}, {"quantity": "the energy to take off V(g), in eV", "methods_and_checks": ["r²SCAN+rVV10. Each value is one local removal from the lowest structure that a search found, with ligands from within 5 Å. What stays behind was only relaxed, so a value is an upper bound, and can jump by several eV between members with the atom that was within reach and how well its hole heals. All the methods share those structures, so their agreement doesn't make such a jump a trend in etching. None has been checked against a measurement. RPBE and rev-vdW-DF2 are single points on the r²SCAN+rVV10 structures and lattice, and of those only rev-vdW-DF2 has dispersion. The cell keeps the untreated lattice, so a modified layer can be strained. Energies have no zero-point, thermal or spin–orbit terms, and none is a barrier."], "members": [{"member": "1.5 per nm², or 1/8 for each (1×1) cell of the unreconstructed face", "note": "Bonds cut: 4 V–N and 1 V–O. Its own record lists a doubt.", "r²SCAN+rVV10": 7.29, "RPBE": 6.47, "rev-vdW-DF2": 7.65}, {"member": "3.0 per nm², or 1/4 for each (1×1) cell of the unreconstructed face", "note": "Bonds cut: 3 V–N and 2 V–O. Its own record lists a doubt.", "r²SCAN+rVV10": 6.81, "RPBE": 6.2, "rev-vdW-DF2": 7.35}, {"member": "6.0 per nm², or 1/2 for each (1×1) cell of the unreconstructed face", "note": "Bonds cut: 3 V–N and 2 V–O. Its own record lists a doubt.", "r²SCAN+rVV10": 6.06, "RPBE": 5.23, "rev-vdW-DF2": 6.42}, {"member": "9.0 per nm², or 3/4 for each (1×1) cell of the unreconstructed face", "note": "Bonds cut: 1 V–N and 4 V–O. Its own record lists a doubt.", "r²SCAN+rVV10": 5.33, "RPBE": 4.03, "rev-vdW-DF2": 4.95}, {"member": "11.9 per nm², or 1 for each (1×1) cell of the unreconstructed face", "note": "Bonds cut: 1 V–N and 4 V–O. Its own record lists a doubt.", "r²SCAN+rVV10": 5.24, "RPBE": 5.05, "rev-vdW-DF2": 5.68}], "agreement": {"margin": 0.03, "all methods": {"on_each_member's_sign": {"agree": 5, "disagree": 0}, "on_each_pair's_order": {"agree": 9, "disagree": 1}}, "RPBE against r²SCAN+rVV10": {"on_each_member's_sign": {"agree": 5, "disagree": 0}, "on_each_pair's_order": {"agree": 9, "disagree": 1}, "mean_difference": -0.75, "mean_absolute_difference_as_percent_of_the_mean_size": 12.2, "mean_absolute_difference_in_changes_between_members_as_percent_of_their_mean_size": 43.7}, "rev-vdW-DF2 against r²SCAN+rVV10": {"on_each_member's_sign": {"agree": 5, "disagree": 0}, "on_each_pair's_order": {"agree": 9, "disagree": 1}, "mean_difference": 0.264, "mean_absolute_difference_as_percent_of_the_mean_size": 6.8, "mean_absolute_difference_in_changes_between_members_as_percent_of_their_mean_size": 34.4}}}, {"quantity": "the energy to take off NO(g), in eV", "methods_and_checks": ["r²SCAN+rVV10. Each value is one local removal from the lowest structure that a search found, with ligands from within 5 Å. What stays behind was only relaxed, so a value is an upper bound, and can jump by several eV between members with the atom that was within reach and how well its hole heals. All the methods share those structures, so their agreement doesn't make such a jump a trend in etching. None has been checked against a measurement. RPBE and rev-vdW-DF2 are single points on the r²SCAN+rVV10 structures and lattice, and of those only rev-vdW-DF2 has dispersion. The cell keeps the untreated lattice, so a modified layer can be strained. Energies have no zero-point, thermal or spin–orbit terms, and none is a barrier."], "members": [{"member": "1.5 per nm², or 1/8 for each (1×1) cell of the unreconstructed face", "note": "Bonds cut: 5 V–N and 5 V–O. It had none of its 1 ligand, and took 1 from other atoms. Its own record lists a doubt.", "r²SCAN+rVV10": 8.16, "RPBE": 5.6, "rev-vdW-DF2": 6.92}, {"member": "3.0 per nm², or 1/4 for each (1×1) cell of the unreconstructed face", "note": "Bonds cut: 5 V–N and 5 V–O. It had none of its 1 ligand, and took 1 from other atoms. Its own record lists a doubt.", "r²SCAN+rVV10": 8.7, "RPBE": 6.28, "rev-vdW-DF2": 7.5}, {"member": "6.0 per nm², or 1/2 for each (1×1) cell of the unreconstructed face", "note": "Bonds cut: 5 V–O and 5 V–N. It had none of its 1 ligand, and took 1 from other atoms. With the rest in its lowest known form it would be 7.68 eV in r²SCAN+rVV10, by a run with a doubt. Its own record lists a doubt.", "r²SCAN+rVV10": 9.16, "RPBE": 7.19, "rev-vdW-DF2": 8.55}, {"member": "9.0 per nm², or 3/4 for each (1×1) cell of the unreconstructed face", "note": "Bonds cut: 6 V–N and 5 V–O. It had none of its 1 ligand, and took 1 from other atoms. Its own record lists a doubt.", "r²SCAN+rVV10": 8.21, "RPBE": 5.23, "rev-vdW-DF2": 6.54}, {"member": "11.9 per nm², or 1 for each (1×1) cell of the unreconstructed face", "note": "Bonds cut: 6 V–N and 5 V–O. It had none of its 1 ligand, and took 1 from other atoms. Its own record lists a doubt.", "r²SCAN+rVV10": 8.24, "RPBE": 5.92, "rev-vdW-DF2": 7.12}], "agreement": {"margin": 0.03, "all methods": {"on_each_member's_sign": {"agree": 5, "disagree": 0}, "on_each_pair's_order": {"agree": 8, "disagree": 1, "too_close_to_tell": 1}}, "RPBE against r²SCAN+rVV10": {"on_each_member's_sign": {"agree": 5, "disagree": 0}, "on_each_pair's_order": {"agree": 8, "disagree": 1, "too_close_to_tell": 1}, "mean_difference": -2.45, "mean_absolute_difference_as_percent_of_the_mean_size": 28.8, "mean_absolute_difference_in_changes_between_members_as_percent_of_their_mean_size": 90.8}, "rev-vdW-DF2 against r²SCAN+rVV10": {"on_each_member's_sign": {"agree": 5, "disagree": 0}, "on_each_pair's_order": {"agree": 8, "disagree": 1, "too_close_to_tell": 1}, "mean_difference": -1.17, "mean_absolute_difference_as_percent_of_the_mean_size": 13.8, "mean_absolute_difference_in_changes_between_members_as_percent_of_their_mean_size": 90.0}}}, {"quantity": "the energy to take off VO₂(g), in eV", "methods_and_checks": ["r²SCAN+rVV10. Each value is one local removal from the lowest structure that a search found, with ligands from within 5 Å. What stays behind was only relaxed, so a value is an upper bound, and can jump by several eV between members with the atom that was within reach and how well its hole heals. All the methods share those structures, so their agreement doesn't make such a jump a trend in etching. None has been checked against a measurement. RPBE and rev-vdW-DF2 are single points on the r²SCAN+rVV10 structures and lattice, and of those only rev-vdW-DF2 has dispersion. The cell keeps the untreated lattice, so a modified layer can be strained. Energies have no zero-point, thermal or spin–orbit terms, and none is a barrier."], "members": [{"member": "3.0 per nm², or 1/4 for each (1×1) cell of the unreconstructed face", "note": "Bonds cut: 3 V–N and 8 V–O. It had 2 of its 2 ligands already. Its own record lists a doubt.", "r²SCAN+rVV10": 9.24, "RPBE": 5.91, "rev-vdW-DF2": 7.78}, {"member": "6.0 per nm², or 1/2 for each (1×1) cell of the unreconstructed face", "note": "Bonds cut: 8 V–O and 3 V–N. It had 2 of its 2 ligands already. With the rest in its lowest known form it would be 8.12 eV in r²SCAN+rVV10, by a run with a doubt. Its own record lists a doubt.", "r²SCAN+rVV10": 9.11, "RPBE": 5.99, "rev-vdW-DF2": 8.07}, {"member": "9.0 per nm², or 3/4 for each (1×1) cell of the unreconstructed face", "note": "Bonds cut: 1 V–N and 10 V–O. It had 2 of its 2 ligands already. With the rest in its lowest known form it would be 7.83 eV in r²SCAN+rVV10, by a run with a doubt. Its own record lists a doubt.", "r²SCAN+rVV10": 8.45, "RPBE": 4.61, "rev-vdW-DF2": 6.52}, {"member": "11.9 per nm², or 1 for each (1×1) cell of the unreconstructed face", "note": "Bonds cut: 8 V–O and 1 V–N. It had 2 of its 2 ligands already. Its own record lists a doubt.", "r²SCAN+rVV10": 8.34, "RPBE": 6.0, "rev-vdW-DF2": 7.52}], "agreement": {"margin": 0.03, "all methods": {"on_each_member's_sign": {"agree": 4, "disagree": 0}, "on_each_pair's_order": {"agree": 2, "disagree": 3, "too_close_to_tell": 1}}, "RPBE against r²SCAN+rVV10": {"on_each_member's_sign": {"agree": 4, "disagree": 0}, "on_each_pair's_order": {"agree": 2, "disagree": 3, "too_close_to_tell": 1}, "mean_difference": -3.16, "mean_absolute_difference_as_percent_of_the_mean_size": 35.9, "mean_absolute_difference_in_changes_between_members_as_percent_of_their_mean_size": 140.2}, "rev-vdW-DF2 against r²SCAN+rVV10": {"on_each_member's_sign": {"agree": 4, "disagree": 0}, "on_each_pair's_order": {"agree": 4, "disagree": 2}, "mean_difference": -1.31, "mean_absolute_difference_as_percent_of_the_mean_size": 14.9, "mean_absolute_difference_in_changes_between_members_as_percent_of_their_mean_size": 111.6}}}]}